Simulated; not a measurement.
{"formula": "AlCrSe3", "space_group": "Pnma", "property": "Raman spectrum", "method": {"name": "harmonic modes at Γ, from force constants by displacements in r²SCAN, and Raman tensors by perturbation theory in PBEsol, with Placzek's formula for a powder's areas at 532 nm and 300 K, off resonance", "program": "The DFT code, with our own scripts for the modes, their symmetries and their areas", "known_error": "In our tests on 11 magnets with a gap, ten of them with a U, half of 62 measured Raman lines were met within 1.2%, and nine in ten within 3.8%."}, "notes": ["Strongest means of largest area. Widths aren't calculated, and a narrow line may stand taller.", "At third order the DFT code takes a magnet only in a GGA without a U, whose gap is usually far too narrow, and the response may then be several times too large. So the lines' areas, the permittivity and any longitudinal frequency are unsettled, and nothing that rests on them counts as a value.", "Only a few kinds of bond are examined in naming a mode's motion, so it may also stretch others.", "Scattering by magnons is left out.", "The remaining notes are on the crystal's structure and ground state.", "r²SCAN can choose the wrong magnetic order, or give one to a crystal that really has none."], "caution": "Some of these results are doubtful; see the notes after them.", "values": {"lines_allowed_by_symmetry": 30, "strongest_line_cm-1": null, "strongest_line_percent_of_area": null, "strongest_line_efficiency_1e-9_per_cm_per_sr": null, "total_efficiency_1e-9_per_cm_per_sr": null, "lines": [{"frequency_cm-1": 30, "symmetry": "Ag", "area_percent_of_strongest": null, "kinetic_energy_and_motion": "Se 77%"}, {"frequency_cm-1": 53, "symmetry": "B1g", "area_percent_of_strongest": null, "kinetic_energy_and_motion": "Se 76%"}, {"frequency_cm-1": 63, "symmetry": "B3g", "area_percent_of_strongest": null, "kinetic_energy_and_motion": "Se 73%"}, {"frequency_cm-1": 68, "symmetry": "B2g", "area_percent_of_strongest": null, "kinetic_energy_and_motion": "Se 79%, Al 16%"}, {"frequency_cm-1": 85, "symmetry": "Ag", "area_percent_of_strongest": null, "kinetic_energy_and_motion": "Se 80%"}, {"frequency_cm-1": 86, "symmetry": "B2g", "area_percent_of_strongest": null, "kinetic_energy_and_motion": "Se 81%, Cr 16%"}, {"frequency_cm-1": 101, "symmetry": "B3g", "area_percent_of_strongest": null, "kinetic_energy_and_motion": "Se 81%"}, {"frequency_cm-1": 111, "symmetry": "B1g", "area_percent_of_strongest": null, "kinetic_energy_and_motion": "Se 78%"}, {"frequency_cm-1": 112, "symmetry": "Ag", "area_percent_of_strongest": null, "kinetic_energy_and_motion": "Se 86%"}, {"frequency_cm-1": 115, "symmetry": "B2g", "area_percent_of_strongest": null, "kinetic_energy_and_motion": "Se 87%"}, {"frequency_cm-1": 143, "symmetry": "B1g", "area_percent_of_strongest": null, "kinetic_energy_and_motion": "Se 98%"}, {"frequency_cm-1": 146, "symmetry": "B3g", "area_percent_of_strongest": null, "kinetic_energy_and_motion": "Se 99%"}, {"frequency_cm-1": 151, "symmetry": "B2g", "area_percent_of_strongest": null, "kinetic_energy_and_motion": "Se 89%"}, {"frequency_cm-1": 151, "symmetry": "Ag", "area_percent_of_strongest": null, "kinetic_energy_and_motion": "Se 91%"}, {"frequency_cm-1": 158, "symmetry": "B2g", "area_percent_of_strongest": null, "kinetic_energy_and_motion": "Se 97%"}, {"frequency_cm-1": 167, "symmetry": "Ag", "area_percent_of_strongest": null, "kinetic_energy_and_motion": "Se 91%"}, {"frequency_cm-1": 209, "symmetry": "Ag", "area_percent_of_strongest": null, "kinetic_energy_and_motion": "Se 92%"}, {"frequency_cm-1": 214, "symmetry": "B2g", "area_percent_of_strongest": null, "kinetic_energy_and_motion": "Se 93%"}, {"frequency_cm-1": 227, "symmetry": "B2g", "area_percent_of_strongest": null, "kinetic_energy_and_motion": "Cr 77%, Se 19%"}, {"frequency_cm-1": 228, "symmetry": "Ag", "area_percent_of_strongest": null, "kinetic_energy_and_motion": "Cr 75%, Se 22%"}, {"frequency_cm-1": 238, "symmetry": "B1g", "area_percent_of_strongest": null, "kinetic_energy_and_motion": "Cr 77%, Se 23%"}, {"frequency_cm-1": 238, "symmetry": "B3g", "area_percent_of_strongest": null, "kinetic_energy_and_motion": "Cr 77%, Se 23%"}, {"frequency_cm-1": 266, "symmetry": "Ag", "area_percent_of_strongest": null, "kinetic_energy_and_motion": "Cr 75%, Se 24%"}, {"frequency_cm-1": 273, "symmetry": "B2g", "area_percent_of_strongest": null, "kinetic_energy_and_motion": "Cr 80%, Se 20%"}, {"frequency_cm-1": 334, "symmetry": "B1g", "area_percent_of_strongest": null, "kinetic_energy_and_motion": "Al 75%, Se 25%; stretches Al–Se"}, {"frequency_cm-1": 334, "symmetry": "B3g", "area_percent_of_strongest": null, "kinetic_energy_and_motion": "Al 75%, Se 25%; stretches Al–Se"}, {"frequency_cm-1": 374, "symmetry": "Ag", "area_percent_of_strongest": null, "kinetic_energy_and_motion": "Al 77%, Se 20%; stretches Al–Se"}, {"frequency_cm-1": 387, "symmetry": "Ag", "area_percent_of_strongest": null, "kinetic_energy_and_motion": "Al 79%, Se 18%; stretches Al–Se"}, {"frequency_cm-1": 397, "symmetry": "B2g", "area_percent_of_strongest": null, "kinetic_energy_and_motion": "Al 78%, Se 19%; stretches Al–Se"}, {"frequency_cm-1": 409, "symmetry": "B2g", "area_percent_of_strongest": null, "kinetic_energy_and_motion": "Al 84%, Se 16%; stretches Al–Se"}], "optical_modes_by_where_symmetry_allows_them": {"Raman": "10Ag + 5B1g + 10B2g + 5B3g", "infrared": "9B1u + 4B2u + 9B3u", "neither Raman nor infrared": "5Au"}, "mean_electronic_permittivity_in_PBEsol": null}, "structure": {"cell": {"a": 10.248, "b": 3.756, "c": 12.445}, "sites": [["Al", "4c", 0.2324, 0.25, 0.2072], ["Cr", "4c", 0.4038, 0.25, 0.8897], ["Se", "4c", 0.2656, 0.25, 0.3947], ["Se", "4c", 0.4077, 0.25, 0.6802], ["Se", "4c", 0.4252, 0.25, 0.0961]], "relaxed_in": "r²SCAN", "starting_structure": "a guess, made by putting other elements into another crystal's structure, and relaxing or resizing it with learned potentials"}, "ground_state": {"method": "r²SCAN", "program": "dft", "energy_above_hull_meV_per_atom": 0, "magnetic_order": "ferromagnetic", "kind_of_order_is_decided_in_this_method": false}, "notes_on_the_results": {"notes": ["Its lines under 50 cm⁻¹ aren't counted among the strongest, in the shares or in the efficiencies. They lie close to the laser's own line, and their areas go nearly as the inverse square of an unsure frequency. As calculated, and in percent of the strongest line above 50 cm⁻¹, the area is 18 at 30 cm⁻¹.", "By the unsettled areas, the line of largest area above 50 cm⁻¹, at 167 cm⁻¹ and of symmetry Ag, has an efficiency of 2990 × 10⁻⁹ per cm and steradian, and 35% of the area of all the lines above 50 cm⁻¹. Together, they have 8528 × 10⁻⁹ per cm and steradian.", "In the vibration at 167 cm⁻¹, with the largest move of an atom taken as 0.1 Å, the first-order changes of length include 0.00 to +0.03 Å for Al–Se (2.36 to 2.41 Å long, and changing most at 2.41) and −0.04 to +0.07 Å for Cr–Se (2.56 to 2.61 Å long, and changing most at 2.61).", "For the three strongest lines above 50 cm⁻¹ by the unsettled areas, the sites with at least 15% of the kinetic energy are: Se1 (41%), Se3 (28%) and Se2 (21%) in the Ag line at 167 cm⁻¹; Se2 (45%) and Se1 (41%) in the Ag line at 112 cm⁻¹; Se3 (64%) and Se2 (26%) in the Ag line at 151 cm⁻¹. An element's sites are numbered in the structure's order.", "The Raman tensors hadn't quite settled with the k-points and the real-space grids. The DFT code bounds their error by 17% of the largest entry, and a strength goes as their square.", "With a least direct gap of only 1.04 eV in PBEsol, the Raman strengths are rough, and in our test a gap of 1.2 eV gave ZnO the wrong strongest line. They grow fast as a gap narrows, so any error in the gap shows in them, and a laser of 2.33 eV that is near the real gap, or above it, gives other strengths, by resonance.", "A separate calculation of its harmonic spectrum, by frozen waves, found no imaginary mode at its own wavevectors.", "The remaining notes are on the crystal's structure and ground state.", "The magnetic order is undecided, since the lowest states are too close to rank with confidence.", "Without a U, the gap in r²SCAN of a compound with moments on an open d shell can be several times too narrow."]}, "run_times": {"this_property": ["r²SCAN finite-difference Γ-point phonons with their ground state, 2 runs (20 atoms, spin-polarised): 11 min (60 k-points) and 23 min (180 k-points) on 16 vCPUs (Intel Xeon).", "PBEsol single point (20 atoms, 20 k-points, spin-polarised): 33 s on 4 vCPUs (Intel Xeon).", "PBEsol single point (20 atoms, 84 k-points, spin-polarised): 13 s on 16 vCPUs (AMD EPYC).", "PBEsol DFPT Raman tensors and χ⁽²⁾ with their ground state (20 atoms, 36 k-points, 336-point k-mesh for the field's response in a reduced basis, spin-polarised): 34 min on 32 vCPUs (AMD EPYC).", "PBEsol single point with band energies, 3 runs (20 atoms, 84 k-points, spin-polarised): from 14 s (bands at 10 k-points) to 36 s (bands at 63 k-points) on 16 vCPUs (Intel Xeon), summing to 71 s.", "Together these used 28 vCPU-hours."]}}